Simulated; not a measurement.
{"formula": "Ca2GeI6", "space_group": "P-31m", "property": "electric field gradients and quadrupole couplings", "method": {"name": "r²SCAN+rVV10", "program": "dft", "known_error": "In our tests on 74 crystals, 83 quadrupole couplings of various elements lay typically 10% from the measured ones, and within 25% four times in five, though small ones can be far off."}, "notes": ["The gradients are for atoms at rest. Vzz is the tensor's principal value of largest size. A coupling is the size of eQVzz/h, for the isotope's tabulated quadrupole moment Q (Stone, IAEA, INDC(NDS)-0833, 2021).", "Spin–orbit coupling is left out, which can move the gradients at and beside I. In our tests it moved some heavy elements' by next to nothing, and Bi's in Bi₂Se₃ by over half.", "The remaining notes are on the crystal's structure and ground state.", "The gap of a halide in r²SCAN+rVV10 is typically 25 to 35% too narrow, by our tests.", "With spin–orbit coupling a gap in r²SCAN+rVV10 is usually too narrow, so it needn't be nearer the real one than the gap without."], "structure": {"cell": {"a": 7.613, "c": 6.947}, "sites": [["Ca", "2c", "1/3", "2/3", 0], ["Ge", "1a", 0, 0, 0], ["I", "6k", 0.3231, 0, 0.2526]], "relaxed_in": "r²SCAN+rVV10", "starting_structure": "a calculated one from the Alexandria database"}, "values": {"sites": {"Ca": {"Vzz_1e21_V_per_m2": 0.25, "asymmetry": 0.0, "isotope": "43Ca", "quadrupole_coupling_size_MHz": 0.251, "highest_NQR_line_MHz": 0.054}, "Ge": {"Vzz_1e21_V_per_m2": -0.33, "asymmetry": 0.0, "isotope": "73Ge", "quadrupole_coupling_size_MHz": 1.57, "highest_NQR_line_MHz": 0.262}, "I": {"Vzz_1e21_V_per_m2": 16.6, "asymmetry": 0.08, "Vzz_axis": "towards a neighbouring Ge", "isotope": "127I", "quadrupole_coupling_size_MHz": 276, "highest_NQR_line_MHz": 82.6}}}, "ground_state": {"method": "r²SCAN+rVV10", "program": "dft", "energy_above_hull_meV_per_atom": 4, "magnetic_order": "none"}, "notes_on_the_results": {"notes": ["Among the atoms of I, Vzz lies along 3 different directions.", "By Löwdin's projections, I's p orbital along the axis of Vzz holds 1.68 electrons, and the two across it 1.83 each on average. These counts move charge from anions to cations, so they compare only between sites with like neighbours, and to about 0.03 electron. In our tests an imbalance of under 0.2 electron followed the gradient poorly."]}, "run_times": {"this_property": ["r²SCAN+rVV10 single point with electric field gradients (9 atoms, 150 k-points): 34 s on 4 vCPUs (Intel Xeon).", "r²SCAN+rVV10 single point (9 atoms, 150 k-points): 37 s on 4 vCPUs (Intel Xeon).", "Together these used 4.7 vCPU-minutes."]}}